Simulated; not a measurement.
{"formula": "SbNSe", "space_group": "P2_1/c", "property": "refractive index and optical absorption", "method": {"name": "r²SCAN+rVV10 by independent particles, moved to HSE06's gap, without excitons, local fields, phonons or spin–orbit coupling", "program": "dft", "known_error": "In our tests on 54 crystals with direct gaps over 1.2 eV, it missed the refractive index measured below the gap by 3% on average, while Abbe numbers were about a quarter too high, and absorption near the edge was often only half the measured."}, "notes": ["Local fields would lower the index and the absorption most for light polarised perpendicular to its layers. In our tests on four layered semiconductors, that index less the one within the layers was 0.2 to 0.6 too high, so a large birefringence may be half the real one, and a small one many times too small or of the wrong sign. If p, d or f levels of Sb form a band edge, spin–orbit coupling mixes them, which can brighten a weak or forbidden transition, though not one that parity forbids, and can shrink the spread between polarisations.", "The onsets share the error of HSE06's gap. In our tests on 150 semiconductors to which it gave 1 to 4 eV, HSE06 missed the measured gap by 0.3 eV on average, and was up to about 1 eV too narrow in ionic ones.", "Coordinates of k are in the reciprocal axes of the conventional cell.", "The remaining notes are on the crystal's structure and ground state.", "The gap in r²SCAN+rVV10 is typically 20 to 30% too narrow, by our tests.", "With spin–orbit coupling a gap in r²SCAN+rVV10 is usually too narrow, so it needn't be nearer the real one than the gap without."], "values": {"refractive_index_at_long_wavelengths": 2.46, "electronic_permittivity": 6.05, "refractive_index_at_589_nm": 2.94, "refractive_index_at_589_nm_by_polarisation": {"along a": 2.32, "along b": 3.14, "perpendicular to the ab plane": 3.26}, "birefringence_at_long_wavelengths": 0.428, "birefringence_at_589_nm": 0.941, "abbe_number": null, "onset_of_direct_absorption_at_1_per_μm_eV": 2.16, "onset_above_band_gap_eV": 0.34, "onset_of_direct_absorption_at_10_per_μm_eV": 2.48, "direct_absorption_at_589_nm_per_μm": 0, "efficiency_of_an_ideal_solar_cell_0.5_μm_thick_by_direct_absorption_percent": 15.5}, "structure": {"cell": {"a": 8.818, "b": 5.057, "c": 8.945, "beta": 93.72}, "sites": [["Sb", "4e", 0.0904, 0.1725, 0.1017], ["N", "4e", 0.4762, -0.0183, 0.054], ["Se", "4e", 0.1656, 0.6867, 0.8058]], "relaxed_in": "r²SCAN+rVV10", "starting_structure": "a calculated one from the Alexandria database"}, "ground_state": {"method": "r²SCAN+rVV10", "program": "dft", "energy_above_hull_meV_per_atom": 95, "magnetic_order": "none"}, "notes_on_the_results": {"notes": ["Every transition is moved up by 0.44 eV, which makes the least direct gap 2.13 eV, as in HSE06. The band gap in HSE06 is 1.82 eV, and without phonons nothing is absorbed between the two.", "The transition across r²SCAN+rVV10's least direct gap, at a point near k = (0, 0.25, 0), is weak: its Kane energy 2|p|²/m is 0.31 eV, as a mean over polarisations. The first transition at that point whose mean Kane energy is 1 eV or more lies 1.69 eV higher.", "Some polarisation reaches 1 per μm at 2.13 eV, and at 2.95 eV all of them do, a spread of 0.82 eV. The first polarisation lies at 5° from c and the last along a, 82° apart.", "Up to 9 eV, the mean ε₂, smoothed by 0.1 eV, has 5 peaks, of which the lowest in energy and the most prominent are 5.1 at 2.6 eV, 5.6 at 3.1 eV, 8.7 at 4.3 eV and 5.7 at 6.0 eV.", "The mean index rises by 0.7081 from 656 to 486 nm, for an Abbe number of 2.7, which doesn't count, since the crystal absorbs at or near those wavelengths.", "Sunlight (AM1.5G) offers 19.2 mA/cm² above the band gap of 1.82 eV, of which a film 500 nm thick on a mirror, with no reflection at its front, absorbs 11.2 by direct transitions. With only the radiative loss of a perfect absorber with that gap, a film's efficiency would be 15.5%. With so indirect a gap a real film also absorbs with a phonon's help, as silicon does, and could be far more efficient.", "Spin–orbit coupling, which is left out, narrows the band gap by 0.13 eV, but hardly changes the least direct one. The absorption at 589 nm could then be much stronger."]}, "run_times": {"this_property": ["HSE06 single point with band energies (12 atoms, 48 k-points, bands at 5 k-points): 24 s on 32 vCPUs (AMD EPYC).", "r²SCAN+rVV10 single point with independent-particle optics (12 atoms, 48 k-points, 24-point k-mesh for the optics, 141 bands, k·p interpolation between the k-points): 75 s on 4 vCPUs (AMD EPYC).", "r²SCAN+rVV10 single point with independent-particle optics (12 atoms, 48 k-points, 1 k-point for the optics, 24 empty bands): 47 s on 4 vCPUs (AMD EPYC).", "Together these used 21 vCPU-minutes."]}}